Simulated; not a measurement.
{"formula": "C28H30MnN4O8", "space_group": "P-1", "property": "magnetic ground state among collinear orders", "method": {"name": "r²SCAN+rVV10", "program": "dft", "known_error": "On insulators without a U in our tests, it told rightly whether a magnet has a net moment or is an antiferromagnet in 124 of 135, missed measured ordered moments by 0.4 μB on average, and gave an order to 9 of 22 that really have none. Its competing phases and elements may have used any of our builds. Put on one zero, their energies agreed within 0.13 meV per atom in nine of ten, but about one magnetic run in fifty ended in another state."}, "notes": ["The moments are spins alone, and a site's is that within a sphere whose radius is about 0.4 of its atom's shortest bond.", "Without a U, the gap in r²SCAN+rVV10 of a compound with moments on an open d shell can be several times too narrow."], "caution": "Some of these results are doubtful; see the notes after them.", "structure": {"cell": {"a": 7.217, "b": 10.172, "c": 10.338, "alpha": 65.85, "beta": 76.7, "gamma": 70.86}, "sites": [["N", "2i", 0.147, 0.5048, 0.124], ["N", "2i", 0.2128, 0.8388, 0.8985], ["H", "2i", -0.0046, 0.2854, 0.4982], ["H", "2i", -0.0016, 0.8575, 0.7867], ["H", "2i", 0.0139, 0.5535, 0.0835], ["H", "2i", 0.0936, 0.0898, 0.5437], ["H", "2i", 0.1793, 0.2144, 0.3804], ["H", "2i", 0.1867, 0.5569, 0.1758], ["H", "2i", 0.1809, 0.4387, 0.5182], ["H", "2i", 0.213, 0.1923, 0.8148], ["H", "2i", 0.2278, 0.2018, 0.9581], ["H", "2i", 0.2134, 0.6761, 0.6732], ["H", "2i", 0.3056, 0.0209, 0.2685], ["H", "2i", 0.4283, 0.9676, 0.6253], ["H", "2i", 0.4468, 0.8096, 0.9992], ["H", "2i", 0.4487, 0.4481, 0.6245], ["H", "2i", 0.4404, 0.4467, 0.2674], ["Mn", "1a", 0, 0, 0], ["C", "2i", 0.1296, 0.1972, 0.4932], ["C", "2i", 0.1501, 0.802, 0.8086], ["C", "2i", 0.2461, 0.7776, 0.2547], ["C", "2i", 0.2667, 0.3942, 0.084], ["C", "2i", 0.2706, 0.7016, 0.7459], ["C", "2i", 0.2867, 0.2023, 0.5625], ["C", "2i", 0.2932, 0.3373, 0.5648], ["C", "2i", 0.3992, 0.776, 0.928], ["C", "2i", 0.4334, 0.0736, 0.6235], ["C", "2i", 0.4077, 0.7849, 0.3187], ["C", "2i", 0.4163, 0.9201, 0.3181], ["C", "2i", 0.4442, 0.3434, 0.6231], ["C", "2i", 0.4637, 0.6345, 0.7783], ["C", "2i", 0.4698, 0.3277, 0.1284], ["O", "2i", 0.1312, 0.9017, 0.1892], ["O", "2i", 0.2108, 0.1364, 0.9163], ["O", "2i", 0.2126, 0.3452, 0.0099], ["O", "2i", 0.2339, 0.6519, 0.2703]], "relaxed_in": "r²SCAN+rVV10", "starting_structure": "a measured one from the Crystallography Open Database"}, "values": {"magnetic_order": "ferromagnetic", "kind_of_order_is_decided_in_this_method": false, "net_moment_μB_per_formula_unit": 5.0, "magnetisation_T": 0.09, "site_moments_μB": {"Mn": 4.14}}, "ground_state": {"method": "r²SCAN+rVV10", "program": "dft", "energy_above_hull_meV_per_atom": 147}, "notes_on_the_results": {"notes": ["The magnetic order is undecided, since the lowest states are too close to rank with confidence. One of them has opposed spins and no net moment, and the values are for another. The spins lie 7.2 Å or more apart and hardly couple, so they would be paramagnetic at all but the lowest temperatures.", "This is the lowest state found from eight collinear starts. With the full k-points, and relaxed only where that promised a gain, the best other state, in which the share of Mn–Mn pairs that are opposed is all at 7.22 Å, none at 10.17 Å and none at 10.34 Å, lies within 0.1 meV per Mn of it.", "Holding a net 1 μB per Mn in place of 5 costs 1.8 eV with no atom moved, so that wasn't relaxed. Holding a net 3 μB per Mn in place of 5 costs 1.5 eV with no atom moved, so that wasn't relaxed."]}}